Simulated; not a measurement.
{"formula": "NdVO4", "space_group": "I4_1/amd", "property": "lattice thermal conductivity", "of": {"temperature_K": 600}, "method": {"name": "the phonons' Boltzmann equation with three-phonon, four-phonon and isotope scattering, and wave-like tunnelling between branches, on forces from r²SCAN", "program": "Our DFT code, phono3py 4.13 and FourPhonon 1.3, with our own scripts for the force constants", "known_error": "In our test of r²SCAN near 300 K on 7 crystals with such strongly damped phonons, it was typically a factor of 1.4 from the measured value, and mostly too low."}, "notes": ["The conductivity is a mean over directions, for the perfect lattice as it is at 0 K, whether or not that survives to this temperature.", "The force constants were fitted to the forces in 76 randomly displaced supercells, with Born charges found by perturbation theory in our DFT code with r²SCAN.", "The strongest bonds set the cubic forces' share, which says little of a loosely held atom.", "The carriers' medians are weighted by the heat that each mode carries, and that of the free path needn't be the product of the other two. These medians follow whichever modes still carry the heat, so more scattering can raise them.", "Branches are counted from the lowest at each wavevector.", "The phonons' mesh has 686 wavevectors, and a listed mode's share of the heat is that of all its equivalent wavevectors together. The modes nearest Γ also stand for the longer waves that the mesh misses, so their shares, and those of the lowest frequencies, depend on the mesh.", "Tunnelling between branches is in the conductivity, and is left out of the shares of the heat and of the medians.", "The 4f levels of Nd, which scatter phonons and hold heat in a real crystal, are left out.", "Wavevectors q are in the reciprocal axes of the conventional cell.", "Our tests of these vibrations against measurement had no crystal with a partly filled 4f shell in the core.", "The remaining notes are on the crystal's structure and ground state.", "Nd is calculated as trivalent, with its 4f electrons held in the core, so their moment and levels are left out. Its PAW file is pslibrary's, regenerated with an added f projector that was set by agreement with VASP.", "The gap in r²SCAN is usually too narrow, but the 4f levels that are left out, above all Pr's and Tb's, can really lie inside a wide gap, and make the real one narrower still."], "caution": "Some of these results are doubtful; see the notes after them.", "structure": {"origin_choice": 2, "cell": {"a": 7.362, "c": 6.437}, "sites": [["Nd", "4a", 0, 0.75, 0.125], ["V", "4b", 0, 0.25, 0.375], ["O", "16h", 0, 0.0707, 0.2062]], "relaxed_in": "r²SCAN", "starting_structure": "a measured one from the Crystallography Open Database"}, "values": {"conductivity_W_per_m_K": 4.5, "conductivity_by_axis_W_per_m_K": {"a": 4.1, "b": 4.1, "c": 5.4}, "isotopically_pure_conductivity_W_per_m_K": 4.5, "conductivity_in_100_nm_grains_W_per_m_K": 3.6, "conductivity_by_axis_within_one_100_nm_grain_W_per_m_K": {"a": 3.3, "b": 3.3, "c": 4.2}, "frequency_below_which_heat_is_carried_in_100_nm_grains_cm-1": {"50%": 71, "90%": 285}, "percent_of_heat_by_the_lowest_three_branches_in_100_nm_grains": 74, "lattice_thermal_diffusivity_mm2_per_s": 1.7, "isochoric_heat_capacity_MJ_per_m3_K": 2.6, "heat_carriers": {"median_free_path_nm": 19, "median_speed_km_per_s": 3.5, "median_lifetime_ps": 5.3, "percent_of_heat_capacity_that_carries_half_the_heat": 1.3}, "frequency_below_which_heat_is_carried_cm-1": {"50%": 63, "90%": 171}, "percent_of_heat_by_frequency_cm-1": {"0 to 50": 31, "50 to 100": 45, "100 to 150": 9, "150 to 200": 5, "200 to 250": 0, "250 to 300": 1, "300 to 350": 2, "350 to 400": 1, "over 400": 4}, "percent_of_heat_by_branch": {"1": 34, "2": 28, "3": 17, "4": 1, "5": 2, "6": 2, "7 to 36": 16}, "modes_that_carry_the_most_heat": [{"branch": 3, "at": "q = (1/7, 0, 1/7)", "equivalent_wavevectors": 8, "frequency_cm-1": 66, "speed_km_per_s": 6.8, "lifetime_ps": 6.8, "percent_of_heat": 3.5}, {"branch": 2, "at": "q = (1/7, 0, 0)", "equivalent_wavevectors": 4, "frequency_cm-1": 18, "speed_km_per_s": 2.8, "lifetime_ps": 64, "percent_of_heat": 3.0}, {"branch": 1, "at": "q = (1/7, 0, 1/7)", "equivalent_wavevectors": 8, "frequency_cm-1": 23, "speed_km_per_s": 2.7, "lifetime_ps": 34, "percent_of_heat": 2.7}, {"branch": 3, "at": "q = (1/7, 1/7, 1/7)", "equivalent_wavevectors": 8, "frequency_cm-1": 71, "speed_km_per_s": 6.4, "lifetime_ps": 6.7, "percent_of_heat": 2.6}, {"branch": 3, "at": "q = (1/7, 0, 0)", "equivalent_wavevectors": 4, "frequency_cm-1": 43, "speed_km_per_s": 6.5, "lifetime_ps": 11, "percent_of_heat": 2.5}, {"branch": 2, "at": "q = (1/7, 0, 1/7)", "equivalent_wavevectors": 8, "frequency_cm-1": 41, "speed_km_per_s": 4.3, "lifetime_ps": 12, "percent_of_heat": 2.3}, {"branch": 1, "at": "q = (2/7, 1/7, 1/7)", "equivalent_wavevectors": 16, "frequency_cm-1": 46, "speed_km_per_s": 4.2, "lifetime_ps": 7.9, "percent_of_heat": 2.2}, {"branch": 2, "at": "q = (2/7, 1/7, 0)", "equivalent_wavevectors": 8, "frequency_cm-1": 45, "speed_km_per_s": 5.6, "lifetime_ps": 8.2, "percent_of_heat": 2.1}], "heat_capacity_weighted_anharmonic_linewidth_percent_of_frequency": 4.2, "cubic_forces_at_classical_thermal_displacements_percent_of_harmonic": 20, "four_phonon_percent_of_heat_carrying_phonons_scattering": 13, "tunnelling_percent_of_conductivity": 9}, "ground_state": {"method": "r²SCAN", "program": "our DFT code", "energy_above_hull_meV_per_atom": 0, "magnetic_order_without_4f_moments": "none"}, "notes_on_the_results": {"notes": ["The conductivity would be 19% higher without four-phonon scattering, and 1% higher in the relaxation-time approximation.", "Our own correction for the longest sound waves, which phono3py's mesh samples poorly, gives 10% of the conductivity.", "The grains' walls are taken to scatter every phonon. The conductivity in grains includes 0.43 W/(m K) of tunnelling, which was calculated again with the walls' scattering added to the modes' widths. The values by axis within one grain include tunnelling.", "Tunnelling isn't calculated again for the mean values without four-phonon scattering and with one isotope of each element, but is held at 0.43 W/(m K).", "By the fitted force constants, the lowest optical mode at Γ is 84 cm⁻¹, moving the atoms mostly perpendicular to c, with 100% of its kinetic energy on O; and the lowest mode of the waves that double the cell, at the zone-boundary point q = (0, 0, 1), is 38 cm⁻¹, moving the atoms mostly perpendicular to c, with 61% of its kinetic energy on Nd, 21% on O and 18% on V. Under 40 cm⁻¹ the fit can be off by tens of cm⁻¹, and can hide a weak instability. A mode can be low because its atoms are heavy, so these shares needn't show which atom is held most loosely.", "At 600 K its phonons are strongly damped. Heat then also shifts their frequencies, which is left out, and can change the value by a third or more.", "A separate calculation of its harmonic spectrum, by frozen waves, found no imaginary mode at its own wavevectors.", "The remaining notes are on the crystal's structure and ground state.", "An estimate puts this formula's other structure higher. It rests on a stored DFT result in our DFT code's r²SCAN+rVV10, shifted by a fit to the scale of our DFT code's r²SCAN. Only the shift depends on a structure that a learned potential relaxed."]}, "run_times": {"this_property": ["Drawing of randomly displaced supercells: 1 s on 4 vCPUs (Intel Xeon).", "Our DFT code, r²SCAN single point, 69 runs: from 8 s (36 atoms, 4 k-points) to 49 s (60 atoms, 4 k-points) on 4 vCPUs, summing to 21 min.", "Our DFT code, r²SCAN single point, 11 runs (60 atoms): from 8 s (2×2×2 k-mesh) to 17 s (9 k-points) on 16 vCPUs (AMD EPYC), summing to 2.0 min.", "Our DFT code, r²SCAN DFPT permittivity and Born charges with their ground state (12 atoms, 45 k-points): 99 s on 4 vCPUs (Intel Xeon Platinum 8375C).", "phono3py and FourPhonon, phonon Boltzmann transport with three-phonon scattering and randomly sampled four-phonon processes, after a fit of force constants to given forces (12 atoms, 686 three-phonon q-points): 3.5 min on 16 vCPUs (AMD EPYC).", "Together these used 3.0 vCPU-hours."]}}